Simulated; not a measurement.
{"material": "amorphous SiO₂/largely crystalline HfO₂ with an oxide layer of 75% Pr and 25% Sc", "family": "dipole layers between amorphous silica and largely crystalline hafnia", "design": {"dopant": "Pr", "codopant": "Sc", "share": 25}, "added_cations_1e14_per_cm2": {"Pr": 5.44, "Sc": 1.81}, "method": "Learned potentials made this structure. NEP89 quenched the two films, and PET-MAD relaxed them, and then, with every mass set to 25 u, melted the middle of the stack at 5000 K, held it at 3200 K for 4.5 ps, cooled it to 1400 K in 9 ps and then to 100 K, and relaxed it. r²SCAN in our DFT code at 500 eV (PAW, Γ point, dipole correction) then relaxed it for up to 12 steps, towards 0.12 eV/Å. Atoms tagged 0 stayed where the potentials put them, and those tagged 2 moved as one body. The undoped stacks' and crystalline oxides' values were calculated beforehand in our DFT code, with the same PAW files. A threshold shift is the vacuum step of a blank, which is the same stack with a layer of HfO₂, less this stack's. The learned potential is poor for open 4f shells, so it melted La in place of Pr, and only the DFT relaxation tells the two apart. There Pr is trivalent, with its 4f electrons held in the core, so their levels are left out of the gap.", "check_against_measurements": "This method missed its check: for six elements, differences between mean shifts were 0.32 V off, where 0.25 was allowed and predicting no change gives 0.44. That supports a large change's direction, and not its size. The other quantities are unchecked. No measured shift was compared for Pr. Measured with Sc alone, in other stacks: −0.05 V for a whole film of its oxide, with fixed charge taken out (Adachi et al., ECS Transactions 11(4), 157, 2007).", "limits": "There is no silicon channel, gate metal or fixed charge, and the layer was put at the interface by hand. The potentials have no explicit long-range electrostatics. PET-MAD's energies favour large dipoles more than r²SCAN's do, so it probably exaggerates differences between layers. The slab's free faces can set its gap. The melt's height is fixed by an assumed volume for each oxide, which the added thickness mostly repeats.", "note": "This is one small glass. Its step scatters from glass to glass by 0.6 to 1.2 V, depending on the layer, so only the mean of many is a prediction. A state's shares are as our DFT code divides it among the atoms, and another division would give other shares.", "caution": "Some of these results are doubtful; see the notes after them.", "zero_of_the_shifts": "The blank only adds HfO₂ to HfO₂, which should shift nothing, yet its vacuum step lies 0.26 ± 0.05 V from that of the stack with no layer, for an unknown cause. So the zero of these shifts is unsure by about that much, and those from the blank were mostly more negative than the measured ones.", "threshold_shift_of_all_cells_V": {"mean": -0.651, "standard_error": 0.072, "cells": 128, "mean_from_the_stack_with_no_layer": -0.387}, "r2SCAN": {"vacuum_step_hafnia_less_silica_eV": -0.603, "slab_gap_eV": 3.836, "highest_filled_state_shares": {"Si": 0.0, "O": 0.95, "Hf": 0.03, "Sc": 0.0, "Pr": 0.01}, "lowest_empty_state_shares": {"Si": 0.01, "O": 0.49, "Hf": 0.43, "Sc": 0.01, "Pr": 0.05}, "threshold_shift_V": -1.49, "largest_force_left_eV_per_angstrom": 0.101, "dopants": {"Pr": {"effective_coordination_number": 5.32, "oxygen_bond_angstrom": 2.426, "share_of_its_oxygens_on_Si": 0.42, "share_of_its_oxygens_on_Hf": 0.54}, "Sc": {"effective_coordination_number": 4.23, "oxygen_bond_angstrom": 2.037, "share_of_its_oxygens_on_Si": 0.44, "share_of_its_oxygens_on_Hf": 0.44}}, "Si_O_Si_bridges": 42, "oxygens_on_one_Si": 12, "O_O_bonds": 0}, "structure_from_the_learned_potentials": {"cell_angstrom": [10.5, 10.5, 29.0], "elements": "Si O Si Si Si O O O O Si O O Si O O O O O Si O O Si O O Si Si O Si O Si O O O O Si O O Si O Si O O O Si Si O Si Si Si O Si O O O Si O O O O O O O O Si O O O O O Si O O O Hf Hf Hf Hf Hf Hf O Hf O Hf O O O O O Hf Hf O O O O Hf O O O Hf O O O O O Hf O O O O Hf Hf Hf Hf O O O O O O O O Hf O Hf O O O Hf O O O O Hf O O O O Hf O Hf O O Hf O O Sc O O Pr Pr Pr O O O Pr O O Sc O O O O Pr Pr", "tags": "11110110001110111110001100100110001001000111100100111100011001000011011112122121111121212221122221111212121121221211221111211221112211222222122211111111111111111111", "positions_angstrom": [[7.384, 2.594, 9.689], [7.203, 3.462, 11.067], [3.05, 5.274, 16.89], [2.412, 7.523, 9.358], [8.864, 7.868, 6.237], [4.649, 8.206, 12.069], [1.823, 6.396, 13.344], [5.533, 2.681, 6.574], [7.373, 4.471, 5.934], [2.384, 2.802, 8.79], [2.436, 9.795, 12.044], [9.485, 4.185, 10.192], [6.189, 4.726, 11.41], [10.433, 10.126, 8.465], [3.078, 8.917, 9.797], [8.61, 1.511, 9.541], [9.747, 6.796, 9.472], [3.369, 1.788, 9.612], [8.216, 7.46, 9.295], [9.747, 3.645, 5.286], [7.304, 3.575, 8.378], [9.928, 2.061, 5.666], [2.409, 1.743, 13.103], [7.132, 7.92, 18.773], [4.35, 5.27, 8.694], [6.373, 3.944, 7.085], [0.57, 0.365, 13.685], [0.784, 9.171, 7.453], [3.167, 4.187, 8.575], [1.006, 6.18, 11.983], [7.153, 5.939, 11.997], [6.188, 0.344, 5.556], [8.029, 0.079, 7.401], [1.421, 7.861, 8.139], [0.272, 3.488, 10.878], [2.064, 2.247, 7.327], [4.922, 0.519, 7.908], [0.754, 2.016, 13.362], [10.311, 8.581, 6.316], [8.949, 4.845, 6.067], [3.718, 6.763, 8.774], [9.915, 6.517, 12.186], [1.739, 6.894, 10.688], [9.104, 5.32, 9.114], [4.72, 0.933, 9.446], [1.906, 10.106, 6.77], [2.13, 1.106, 6.193], [3.709, 9.225, 11.236], [5.07, 1.144, 6.408], [5.334, 5.141, 7.426], [2.21, 0.086, 13.424], [1.651, 4.404, 16.92], [4.756, 10.428, 10.766], [7.579, 5.915, 9.332], [7.746, 10.481, 5.795], [3.649, 1.097, 5.61], [9.071, 6.394, 5.562], [5.167, 5.019, 10.136], [1.163, 4.59, 11.617], [9.815, 1.931, 7.295], [0.899, 1.515, 5.195], [0.333, 2.925, 14.569], [9.45, 4.824, 7.624], [9.256, 0.728, 8.234], [8.181, 7.773, 7.722], [7.981, 8.925, 5.356], [10.451, 2.356, 11.987], [5.273, 4.264, 12.687], [8.751, 1.072, 5.078], [8.434, 6.471, 12.927], [7.621, 8.563, 10.25], [1.049, 2.838, 9.64], [4.933, 9.157, 20.002], [7.045, 9.228, 23.493], [9.332, 7.908, 18.634], [8.795, 6.644, 22.394], [5.293, 1.393, 22.391], [3.549, 4.176, 19.896], [5.293, 6.642, 22.395], [3.523, 5.68, 18.443], [6.964, 5.595, 19.658], [6.619, 2.651, 17.53], [6.489, 0.741, 16.576], [2.791, 6.637, 16.052], [1.792, 0.023, 23.862], [0.4, 8.511, 15.341], [0.048, 5.236, 21.915], [1.866, 6.77, 20.366], [0.044, 9.231, 23.494], [1.793, 6.643, 22.398], [0.041, 10.485, 21.91], [1.807, 0.853, 20.186], [9.415, 4.192, 16.545], [3.542, 10.48, 21.907], [0.044, 3.979, 23.496], [7.045, 2.506, 22.104], [1.792, 2.829, 23.919], [5.208, 6.496, 20.311], [3.528, 7.564, 19.735], [5.314, 1.877, 15.261], [8.469, 4.038, 19.579], [8.795, 8.08, 23.921], [8.932, 9.275, 20.089], [5.293, 0.021, 23.864], [7.098, 2.404, 19.436], [0.045, 7.761, 22.103], [7.197, 0.359, 18.462], [4.113, 4.312, 16.134], [8.792, 0.022, 23.868], [3.734, 0.389, 19.476], [8.795, 1.393, 22.393], [3.544, 9.229, 23.492], [10.372, 0.372, 19.618], [1.794, 8.083, 23.922], [5.522, 1.195, 20.283], [6.86, 5.598, 17.671], [7.046, 10.479, 21.908], [3.543, 7.755, 22.106], [2.016, 1.53, 16.387], [8.837, 6.492, 20.254], [2.814, 9.095, 18.718], [6.775, 7.487, 16.719], [0.044, 2.513, 22.101], [0.388, 2.816, 16.653], [1.57, 4.025, 19.934], [7.045, 7.756, 22.104], [8.791, 5.271, 23.865], [6.904, 9.667, 19.975], [8.699, 1.396, 20.339], [3.595, 2.532, 18.824], [5.294, 2.829, 23.918], [3.54, 5.228, 21.912], [10.34, 4.969, 19.778], [4.436, 0.457, 17.522], [7.042, 5.23, 21.91], [3.543, 2.506, 22.104], [5.292, 5.27, 23.868], [3.543, 3.977, 23.495], [8.796, 2.83, 23.921], [1.791, 1.395, 22.39], [5.734, 3.936, 19.874], [5.294, 8.08, 23.918], [7.044, 3.977, 23.493], [1.794, 5.272, 23.874], [7.999, 8.032, 13.189], [6.658, 8.945, 11.958], [10.308, 1.767, 18.193], [0.092, 9.422, 18.183], [4.136, 6.258, 13.966], [5.219, 1.729, 13.048], [2.038, 9.566, 16.555], [8.202, 1.094, 15.64], [0.009, 6.29, 18.285], [3.194, 10.04, 14.518], [8.952, 9.638, 14.789], [6.574, 9.313, 15.96], [5.957, 6.448, 15.233], [3.801, 2.271, 16.774], [6.732, 0.144, 12.862], [6.01, 1.779, 9.823], [8.643, 5.639, 14.278], [8.722, 7.653, 16.612], [0.142, 6.196, 15.667], [7.256, 4.17, 15.851]]}, "structure_after_r2SCAN": {"cell_angstrom": [10.5, 10.5, 29.0], "elements": "Si O Si Si Si O O O O Si O O Si O O O O O Si O O Si O O Si Si O Si O Si O O O O Si O O Si O Si O O O Si Si O Si Si Si O Si O O O Si O O O O O O O O Si O O O O O Si O O O Hf Hf Hf Hf Hf Hf O Hf O Hf O O O O O Hf Hf O O O O Hf O O O Hf O O O O O Hf O O O O Hf Hf Hf Hf O O O O O O O O Hf O Hf O O O Hf O O O O Hf O O O O Hf O Hf O O Hf O O Sc O O Pr Pr Pr O O O Pr O O Sc O O O O Pr Pr", "tags": "11110110001110111110001100100110001001000111100100111100011001000011011112122121111121212221122221111212121121221211221111211221112211222222122211111111111111111111", "positions_angstrom": [[7.391, 2.624, 9.704], [7.191, 3.513, 11.074], [3.198, 5.74, 16.715], [2.455, 7.583, 9.335], [8.864, 7.868, 6.237], [4.632, 8.29, 12.06], [1.813, 6.466, 13.319], [5.533, 2.681, 6.574], [7.373, 4.471, 5.934], [2.384, 2.802, 8.79], [2.417, 9.926, 11.95], [9.427, 4.212, 10.148], [6.253, 4.851, 11.374], [10.433, 10.126, 8.465], [3.143, 8.984, 9.729], [8.594, 1.512, 9.537], [9.734, 6.824, 9.44], [3.352, 1.779, 9.608], [8.202, 7.494, 9.293], [9.747, 3.645, 5.286], [7.304, 3.575, 8.378], [9.928, 2.061, 5.666], [2.471, 2.046, 12.753], [7.342, 8.422, 18.511], [4.35, 5.27, 8.694], [6.373, 3.944, 7.085], [0.748, 0.707, 13.669], [0.784, 9.171, 7.453], [3.167, 4.187, 8.575], [1.036, 6.285, 11.935], [7.244, 6.063, 11.921], [6.188, 0.344, 5.556], [8.029, 0.079, 7.401], [1.421, 7.861, 8.139], [0.25, 3.587, 10.807], [2.064, 2.247, 7.327], [4.922, 0.519, 7.908], [0.868, 2.333, 13.235], [10.311, 8.581, 6.316], [8.949, 4.845, 6.067], [3.718, 6.763, 8.774], [9.97, 6.711, 12.036], [1.811, 7.033, 10.7], [9.076, 5.361, 9.086], [4.728, 0.968, 9.439], [1.906, 10.106, 6.77], [2.13, 1.106, 6.193], [3.706, 9.297, 11.201], [5.07, 1.144, 6.408], [5.334, 5.141, 7.426], [2.335, 0.421, 13.212], [1.804, 4.877, 16.748], [4.797, 10.468, 10.752], [7.554, 5.951, 9.31], [7.746, 10.481, 5.795], [3.649, 1.097, 5.61], [9.071, 6.394, 5.562], [5.186, 5.059, 10.121], [1.156, 4.716, 11.482], [9.815, 1.931, 7.295], [0.899, 1.515, 5.195], [0.575, 3.357, 14.372], [9.45, 4.824, 7.624], [9.256, 0.728, 8.234], [8.181, 7.773, 7.722], [7.981, 8.925, 5.356], [10.4, 2.501, 11.941], [5.341, 4.459, 12.674], [8.751, 1.072, 5.078], [8.515, 6.7, 12.806], [7.607, 8.628, 10.202], [1.029, 2.887, 9.6], [5.148, 9.671, 19.778], [7.274, 9.784, 23.242], [9.537, 8.423, 18.366], [9.024, 7.2, 22.143], [5.521, 1.948, 22.14], [3.777, 4.64, 19.7], [5.522, 7.197, 22.144], [3.735, 6.14, 18.231], [7.186, 6.108, 19.43], [6.833, 3.11, 17.335], [6.768, 1.199, 16.383], [2.95, 7.096, 15.861], [2.02, 0.579, 23.611], [0.61, 8.924, 15.116], [0.277, 5.791, 21.663], [2.075, 7.331, 20.112], [0.273, 9.787, 23.242], [2.022, 7.198, 22.147], [0.269, 11.04, 21.658], [2.035, 1.336, 19.932], [9.585, 4.599, 16.379], [3.77, 11.036, 21.656], [0.273, 4.534, 23.244], [7.273, 3.061, 21.852], [2.02, 3.385, 23.668], [5.445, 7.034, 20.06], [3.749, 8.07, 19.478], [5.595, 2.387, 15.092], [8.696, 4.558, 19.373], [9.024, 8.636, 23.67], [9.151, 9.762, 19.852], [5.522, 0.577, 23.613], [7.333, 2.914, 19.228], [0.273, 8.317, 21.852], [7.453, 0.834, 18.252], [4.239, 4.788, 15.896], [9.02, 0.577, 23.617], [3.961, 0.88, 19.235], [9.024, 1.949, 22.142], [3.773, 9.784, 23.241], [10.592, 0.85, 19.397], [2.022, 8.638, 23.671], [5.744, 1.716, 20.038], [7.067, 6.076, 17.447], [7.274, 11.034, 21.657], [3.772, 8.31, 21.855], [2.222, 1.966, 16.184], [9.068, 7.026, 19.998], [3.068, 9.585, 18.419], [6.952, 7.934, 16.481], [0.272, 3.068, 21.849], [0.556, 3.271, 16.454], [1.796, 4.558, 19.736], [7.273, 8.311, 21.853], [9.019, 5.826, 23.614], [7.127, 10.153, 19.759], [8.93, 1.905, 20.106], [3.806, 3.024, 18.598], [5.522, 3.385, 23.666], [3.768, 5.784, 21.661], [10.561, 5.491, 19.537], [4.697, 0.948, 17.294], [7.27, 5.785, 21.658], [3.771, 3.062, 21.853], [5.52, 5.826, 23.616], [3.771, 4.533, 23.244], [9.024, 3.385, 23.67], [2.019, 1.95, 22.139], [5.964, 4.45, 19.654], [5.523, 8.636, 23.667], [7.272, 4.532, 23.242], [2.022, 5.828, 23.623], [8.099, 8.264, 13.041], [6.665, 9.135, 11.908], [10.516, 2.26, 18.013], [0.308, 9.928, 17.922], [4.22, 6.398, 13.866], [5.269, 1.924, 12.966], [2.198, 10.05, 16.314], [8.48, 1.486, 15.436], [0.214, 6.809, 18.024], [3.499, 10.607, 14.23], [9.075, 9.961, 14.559], [6.784, 9.771, 15.731], [6.128, 6.86, 15.023], [4.017, 2.713, 16.565], [6.85, 0.339, 12.724], [5.981, 1.862, 9.81], [8.795, 5.928, 14.168], [8.901, 8.107, 16.329], [0.315, 6.61, 15.492], [7.377, 4.621, 15.654]]}, "notes_on_the_results": {"known_limit": "Where our DFT code holds a lanthanide's 4f shell in the core, it uses pslibrary's PAW files with an added f projector. That projector was set by agreement with VASP, so a repeat in VASP isn't wholly independent. "}, "run_times": ["melt and quench of 2 cells with the learned potential PET-MAD, 64 runs (164 atoms): 2,229 to 6,141 s each on 4 vCPUs (AMD EPYC, Intel Xeon).", "r²SCAN relaxation in our DFT code, 128 runs (164 atoms): 141 to 1,591 s each on 16 vCPUs (AMD EPYC, Intel Xeon).", "HSE06 single point in our DFT code, 4 runs (164 atoms): 401 to 1,098 s each on 16 vCPUs (AMD EPYC, Intel Xeon)."]}